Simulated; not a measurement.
{"formula": "Tl2Hg3S4", "space_group": "C2/c", "property": "an insulator's quasiparticle gap, as photoemission measures it", "method": {"name": "G₀W₀, starting from the crystal as relaxed in r²SCAN+rVV10", "program": "dft", "settings": {"start": "HSE06"}, "as_run": ["G₀W₀ from HSE06, by the DFT code, on the structure that r²SCAN+rVV10 relaxed in the DFT code, with the screening's full dependence on frequency and without spin–orbit coupling or phonons."], "by_quantity": ["band gap, least direct gap: G₀W₀ from HSE06"], "in_general": "One step of many-body perturbation theory corrects a starting functional's band edges for screened exchange and correlation. Excitons, phonons and spin–orbit coupling, which usually lower absorption edges, are left out. Started from r²SCAN it averaged 0.1 eV above 24 simple solids' measured gaps, and started from HSE06 0.3, scattering by 0.2. From r²SCAN, shallow filled d levels left gaps too narrow, by 1.4 eV in CuCl and 0.5 in ZnO, probably partly because our basis is incomplete. The DFT code calculates the quasiparticle levels. Our own scripts extrapolate them in plane waves and k-points, interpolate the corrections onto the crystal's denser bands, and for heavy atoms may estimate spin–orbit coupling from its effect in r²SCAN."}, "notes": ["G₀W₀ from HSE06, by the DFT code, on the structure that r²SCAN+rVV10 relaxed in the DFT code, with the screening's full dependence on frequency and without spin–orbit coupling or phonons."], "caution": "Some of these results are doubtful; see the notes after them.", "structure": {"cell": {"a": 11.538, "b": 6.734, "c": 12.999, "beta": 114.91}, "sites": [["Tl", "8f", 0.1744, 0.0786, 0.0499], ["Hg", "4e", 0, 0.125, 0.25], ["Hg", "8f", 0.059, 0.3869, 0.6527], ["S", "8f", 0.0888, 0.3516, 0.4265], ["S", "8f", 0.1804, 0.1117, 0.7556]], "relaxed_in": "r²SCAN+rVV10", "starting_structure": "a measured one from the Crystallography Open Database"}, "values": {"band_gap_by_G₀W₀_from_HSE06_in_eV": 2.69, "least_direct_gap_by_G₀W₀_from_HSE06_in_eV": 2.8, "excess_of_the_least_direct_gap_over_the_band_gap_by_G₀W₀_from_HSE06_in_eV": 0.11}, "notes_on_the_results": {"notes": ["Band gap by G₀W₀: 2.69 eV, indirect, from a point near k = (0.73, 0.4, −0.24) to Γ. The least direct gap is 2.80 eV, at the zone-boundary point k = (0.5, 0.5, 0). Here k is in the reciprocal axes of the conventional cell.", "In HSE06, G₀W₀'s two edge states lie 2.32 eV apart. With bare exact exchange in place of HSE06's exchange and correlation they would lie 7.6 eV apart, so screening takes back 4.9 eV. The quasiparticles' weights Z are 0.78 at the top and 0.80 at the bottom.", "Convergence: 15 k-points, with the screening and the empty bands cut off at 100 eV, give an unconverged 2.64 eV. Extrapolating the mesh, from 4 and 15 points, changes that by +0.01 eV. Extrapolating the basis, by runs with harder PAW files and cutoffs of up to 260 eV on a coarser mesh, and by a remainder that is fitted to higher cutoffs in small cells, changes it by +0.03 eV. An edge lies between the mesh's points, where the correction is interpolated. The numerical error is about ±0.06 eV, mostly from the basis.", "Spin–orbit coupling changes r²SCAN's gap by under 0.02 eV."], "on_the_method": {"caveats": ["An edge lies between the mesh's points, where the correction is interpolated. The numerical error is about ±0.06 eV, mostly from the basis."], "uncertainty_of_the_calculation": {"band gap": "0.06 eV"}}}, "run_times": {"this_calculation": ["G₀W₀@HSE06 quasiparticle energies with their ground state, 2 runs (18 atoms, 1,150 bands, 100 eV screening cutoff): 56 s (4 k-points) and 2.4 min (3 k-points) on 4 vCPUs.", "G₀W₀@HSE06 quasiparticle energies with their ground state, 2 runs (18 atoms): 49 s (15 k-points, 1,150 bands, 100 eV screening cutoff) and 90 s (3 k-points, 4,486 bands, 260 eV screening cutoff) on 60 vCPUs.", "G₀W₀@HSE06 quasiparticle energies with their ground state, 2 runs (18 atoms, 3 k-points): 1.7 min (1,245 bands, 105 eV screening cutoff) and 2.1 min (2,330 bands, 165 eV screening cutoff) on 16 vCPUs (Intel Xeon).", "r²SCAN+rVV10 single point with band energies (18 atoms, 24 k-points, bands at 4 k-points): 7 s on 4 vCPUs (AMD EPYC).", "r²SCAN single point, 2 runs (18 atoms): 11 s (24 k-points) and 25 s (96 k-points) on 4 vCPUs (Intel Xeon 6975P-C).", "r²SCAN single point with band energies, 5 runs (18 atoms, 24 k-points): from 7 s (bands at 2 k-points) to 27 s (bands at 17 k-points) on 4 vCPUs, summing to 96 s.", "r²SCAN+SOC single point with band energies (18 atoms, 24 k-points, with a search for the band edges over many further k-points): 4 s on one H100 GPU.", "Together these used 3.7 vCPU-hours and 4 s of an H100."]}}